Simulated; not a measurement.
{"formula": "CuZn2", "space_group": "C2/m", "property": "Bader charges", "method": {"name": "r²SCAN, with Bader's analysis of the density", "program": "our DFT code", "known_error": "In our tests on over 100 crystals, our DFT code's and VASP's mean charges of an element differed by 0.01 e in the median, and by about 0.3 e at most, in perchlorates, where our DFT code's match a calculation with all the electrons."}, "notes": ["A Bader charge is not an oxidation state: in a salt it's usually smaller, and in an alloy it also counts how the atoms share the space.", "Our own script averages the atoms' charges, and gives any maximum of the density on a bond between two like atoms of a non-metal or metalloid to those atoms.", "Electrons between the atoms, as in an electride, count as an atom's unless the density has a maximum there."], "structure": {"cell": {"a": 9.61, "b": 2.677, "c": 6.235, "beta": 104.64}, "sites": [["Cu", "4i", 0.0297, 0, 0.3053], ["Zn", "4i", 0.3145, 0, 0.3687], ["Zn", "4i", 0.3634, 0, 0.9695]], "relaxed_in": "r²SCAN", "starting_structure": "a calculated one from the Alexandria database"}, "values": {"mean_charges_e": {"Cu": -0.16, "Zn": 0.08}, "mean_basin_volumes_Å3": {"Cu": 12.8, "Zn": 13.0}}, "ground_state": {"method": "r²SCAN", "program": "our DFT code", "energy_above_hull_meV_per_atom": 28, "magnetic_order": "none"}, "run_times": {"this_property": ["Our DFT code, r²SCAN single point with Bader charges (6 atoms, 1,152 k-points): 49 s on 4 vCPUs (Intel Xeon)."]}}